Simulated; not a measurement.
{"formula": "Rb2PuTa3O12", "space_group": "R-3m", "property": "electric field gradients and quadrupole couplings", "method": {"name": "r²SCAN+U (U = 1 eV on Pu)", "program": "dft", "known_error": "In our tests on 74 crystals, none a known magnet or with a U, 83 quadrupole couplings lay typically 10% from the measured ones, but small ones can be far off, and in four salts with nearly degenerate d orbitals Fe's Mössbauer splittings were mostly 1.6 to 3 times too large."}, "notes": ["The gradients are for atoms at rest. Vzz is the tensor's principal value of largest size. A coupling is the size of eQVzz/h, for the isotope's tabulated quadrupole moment Q (Stone, IAEA, INDC(NDS)-0833, 2021). A site's number counts its element's sites in the structure's order.", "Spin–orbit coupling is left out, which can move the gradients at and beside Pu and Ta. In our tests it moved some heavy elements' by next to nothing, and Bi's in Bi₂Se₃ by over half.", "The gradients are those of the magnetic state, whose order, uneven filling of the orbitals or slight distortion can give a site a gradient or an asymmetry that the structure's symmetry forbids. Where it makes a site's atoms differ, the largest is given. An NQR line leaves out the hyperfine field of that order, which would split it.", "The remaining notes are on the crystal's structure and ground state.", "With spin–orbit coupling a gap in r²SCAN+U is usually too narrow, so it needn't be nearer the real one than the gap without.", "r²SCAN+U can choose the wrong magnetic order, or give one to a crystal that really has none."], "caution": "The crystal's structure or ground state is in some doubt; see the notes after the results.", "structure": {"cell": {"a": 7.381, "c": 18.632}, "sites": [["Rb", "6c", 0, 0, 0.3913], ["Pu", "3a", 0, 0, 0], ["Ta", "9d", 0.5, 0, 0.5], ["O", "18h", 0.1255, 0.8745, 0.1855], ["O", "18h", 0.1279, 0.8721, 0.9386]], "relaxed_in": "r²SCAN+U (U = 1 eV on Pu)", "starting_structure": "a calculated one from the Alexandria database"}, "values": {"sites": {"Rb": {"Vzz_1e21_V_per_m2": 0.77, "asymmetry": 0.0, "Vzz_axis": "along c", "isotope": "87Rb", "quadrupole_coupling_size_MHz": 2.47, "highest_NQR_line_MHz": 1.24}, "Pu": {"Vzz_1e21_V_per_m2": null}, "Ta": {"Vzz_1e21_V_per_m2": 33.3, "asymmetry": 0.02, "isotope": "181Ta", "quadrupole_coupling_size_MHz": 2554, "highest_NQR_line_MHz": 547}, "O1": {"Vzz_1e21_V_per_m2": -1.83, "asymmetry": 0.65, "isotope": "17O", "quadrupole_coupling_size_MHz": 1.13, "highest_NQR_line_MHz": 0.317}, "O2": {"Vzz_1e21_V_per_m2": 5.38, "asymmetry": 0.07, "isotope": "17O", "quadrupole_coupling_size_MHz": 3.33, "highest_NQR_line_MHz": 0.998}}}, "ground_state": {"method": "r²SCAN+U", "program": "dft", "energy_above_hull_meV_per_atom": 50, "magnetic_order": "antiferromagnetic"}, "notes_on_the_results": {"notes": ["In 10²¹ V/m², Vzz comes out as +13.8 (asymmetry 0.00) at Pu. That isn't given as a value, since the f shell may be partly filled, and this calculation can't be relied on for which of its orbitals are filled.", "The remaining notes are on the crystal's structure and ground state.", "The ground state's moments on plutonium are the spins alone, without the orbital moments that spin–orbit coupling brings. The real moments on plutonium, and their order, may be quite different, or they may vanish.", "The electrons with a U may settle in several states, and this is the lowest that a search found in this cell.", "The ground state's band edges weren't searched for again with spin–orbit coupling, so its gap with that may be too wide."]}, "run_times": {"this_property": ["r²SCAN+U single point with electric field gradients (36 atoms, 64 k-points, spin-polarised): 42 s on 16 vCPUs (Intel Xeon)."]}}